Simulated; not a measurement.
{"formula": "MgMnIr2", "space_group": "P4/mmm", "property": "magnetic ground state among collinear orders", "method": {"name": "r²SCAN", "program": "dft", "known_error": "On metals of V to Ni other than oxides and halides in our tests, it told rightly whether a magnet has a net moment or is an antiferromagnet in 82 of 96, made strong magnets' net moments 14% too large on average, and gave moments to 13 of 22 that have no magnetic order. Its competing phases and elements may have used any of our builds. Put on one zero, their energies agreed within 0.13 meV per atom in nine of ten, but about one magnetic run in fifty ended in another state."}, "notes": ["The moments are spins alone, and a site's is that within a sphere whose radius is about 0.4 of its atom's shortest bond.", "The values with spin–orbit coupling rest on a further run, with no atom moved and the spins started along c. All the others leave it out.", "Plain r²SCAN's moments in the antiferromagnetic metals that we tested were about right where the measured ones are large, but 1 to 2 μB too high where those are about 2 μB or less. Plain r²SCAN also gives moments, small or large, to many metals that have no magnetic order."], "caution": "Some of these results are doubtful; see the notes after them.", "values": {"magnetic_order": "antiferromagnetic", "kind_of_order_is_decided_in_this_method": true, "net_moment_μB_per_formula_unit": 0.0, "site_moments_μB": {"Mn": [3.51, -3.51], "Ir": [0.12, -0.12]}, "with_spin_orbit": {"sizes_of_spin_moments_μB": {"Mn": 3.5}}, "without_it_on_the_same_k_points": {"sizes_of_spin_moments_μB": {"Mn": 3.51}}, "list_of_orders": [{"order": "the ground state's order (spins opposed in half of the Mn–Mn pairs at 3.03 Å, half at 4.28 Å and all at 6.20 Å)", "energy_meV_per_magnetic_atom": -109}, {"order": "spins opposed in none of the Mn–Mn pairs at 3.03 Å, none at 4.28 Å and all at 6.20 Å", "energy_meV_per_magnetic_atom": -17.8}, {"order": "parallel spins", "energy_meV_per_magnetic_atom": 0}, {"order": "spins opposed in half of the Mn–Mn pairs at 3.03 Å, all at 4.28 Å and all at 6.20 Å", "energy_meV_per_magnetic_atom": 19.7}, {"order": "spins opposed in all of the Mn–Mn pairs at 3.03 Å, none at 4.28 Å and all at 6.20 Å", "energy_meV_per_magnetic_atom": 50}]}, "structure": {"cell": {"a": 3.042, "c": 6.142}, "sites": [["Mg", "1a", 0, 0, 0], ["Mn", "1b", 0, 0, 0.5], ["Ir", "2h", 0.5, 0.5, 0.2619]], "relaxed_in": "r²SCAN", "starting_structure": "a calculated one from the Alexandria database"}, "ground_state": {"method": "r²SCAN", "program": "dft", "energy_above_hull_meV_per_atom": 46}, "notes_on_the_results": {"notes": ["By their coarse meshes of k-points, the list's energies can be several meV off.", "Spins are opposed in half of the Mn–Mn pairs at 3.04 Å and in half at 4.30 Å. The spins form (112) layers 1.8 Å apart, two up and two down.", "This is the lowest state found from seven collinear starts. The list's distances and energies, per Mn, are from rougher runs with fewer k-points, on the structure relaxed from parallel spins. With the two compared states relaxed and with the full k-points, this state lies 123 meV per Mn below parallel spins. The list leaves out further states, from +30 up.", "In its magnetic order, a distortion shifts atoms by up to 0.01 Å, which is averaged out in the structure that is given."]}}